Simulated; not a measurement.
{"formula": "ZrTiSbAs", "space_group": "P-3m1", "property": "Mössbauer parameters", "of": {"nucleus": "121Sb"}, "method": {"name": "r²SCAN", "program": "dft", "known_error": "In our tests its isomer shifts missed 16 measured ones by 0.5 mm/s on average, and its quadrupole couplings missed 83 measured ones of various elements, three of them Sb's, by 10% in the median."}, "notes": ["The parameters are for atoms at rest. Velocities are for the γ ray of 37.13 keV. The coupling is eQVzz, for the ground level's tabulated quadrupole moment Q of −543 mb (Stone, IAEA, INDC(NDS)-0833, 2021).", "The isomer shift is against InSb, from the density at the nucleus by a straight line that is fitted to the measured shifts of 16 sites. In our tests that line put InSb itself at +0.47 mm/s, and not at zero. How well it ranks similar crystals hasn't been tested.", "Spin–orbit coupling is left out, which can move the gradients at and beside Sb. In our tests it moved some heavy elements' by next to nothing, and Bi's in Bi₂Se₃ by over half."], "values": {"sites": {"Sb": {"isomer_shift_mm_per_s": 1.21, "quadrupole_coupling_mm_per_s": 2.07, "Vzz_1e21_V_per_m2": -4.71, "asymmetry": 0, "Vzz_axis": "along c"}}}, "structure": {"cell": {"a": 3.845, "c": 12.977}, "sites": [["Zr", "2d", "1/3", "2/3", 0.1143], ["Ti", "2d", "1/3", "2/3", 0.4002], ["Sb", "2d", "1/3", "2/3", 0.7355], ["As", "1a", 0, 0, 0], ["As", "1b", 0, 0, 0.5]], "relaxed_in": "r²SCAN", "starting_structure": "a calculated one from the Open Quantum Materials Database"}, "ground_state": {"method": "r²SCAN", "program": "dft", "energy_above_hull_meV_per_atom": 10, "magnetic_order": "none"}, "notes_on_the_results": {"notes": ["By Löwdin's projections, Sb's valence shell holds 1.58 s and 3.76 p electrons, of which the p orbital along the axis of Vzz holds 1.29 electrons, and the two across it 1.23 each on average. These counts move charge from anions to cations, so they compare only between sites with like neighbours, and to about 0.03 electron. In our tests an imbalance of under 0.2 electron followed the gradient poorly. In a few test crystals an s electron was worth about −19 mm/s of shift, and a p electron +1."]}, "run_times": {"this_property": ["r²SCAN single point with electric field gradients, 2 runs (8 atoms): 11 s (1,445 k-points) and 26 s (3,087 k-points) on 16 vCPUs (Intel Xeon).", "r²SCAN single point (8 atoms, 676 k-points): 30 s on 4 vCPUs (Intel Xeon).", "Together these used 12 vCPU-minutes."]}}